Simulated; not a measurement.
{"formula": "C8H11N9O5", "space_group": "P2_1/m", "property": "electric field gradients and quadrupole couplings", "method": {"name": "r²SCAN+rVV10", "program": "dft", "known_error": "In our tests on 74 crystals, 83 quadrupole couplings of various elements lay typically 10% from the measured ones, and within 25% four times in five, though small ones can be far off."}, "notes": ["The gradients are for atoms at rest. Vzz is the tensor's principal value of largest size. A coupling is the size of eQVzz/h, for the isotope's tabulated quadrupole moment Q (Stone, IAEA, INDC(NDS)-0833, 2021). A site's number counts its element's sites in the structure's order.", "Our tests had no ²H, and no ¹⁴N in a molecule. Where water or a CH₃, NH₃ or NH₄ group turns, a measured coupling is an average, and can be far smaller.", "The remaining notes are on the crystal's structure and ground state.", "In a crystal of molecules, the gap in r²SCAN+rVV10 was typically 35 to 45% narrower than by G₀W₀ in our tests."], "caution": "Some of these results are doubtful; see the notes after them.", "values": {"sites": {"C1": {"Vzz_1e21_V_per_m2": -2.11, "asymmetry": 0.17}, "C2": {"Vzz_1e21_V_per_m2": 1.08, "asymmetry": 0.42}, "C3": {"Vzz_1e21_V_per_m2": 3.27, "asymmetry": 0.42}, "C4": {"Vzz_1e21_V_per_m2": 3.9, "asymmetry": 0.51}, "C5": {"Vzz_1e21_V_per_m2": -1.04, "asymmetry": 0.99}, "C6": {"Vzz_1e21_V_per_m2": -2.66, "asymmetry": 0.5}, "C7": {"Vzz_1e21_V_per_m2": 3.82, "asymmetry": 0.09}, "H1": {"Vzz_1e21_V_per_m2": 3.98, "asymmetry": 0.1, "isotope": "2H", "quadrupole_coupling_size_MHz": 0.275, "highest_NQR_line_MHz": 0.213}, "H2": {"Vzz_1e21_V_per_m2": 3.46, "asymmetry": 0.12, "isotope": "2H", "quadrupole_coupling_size_MHz": 0.239, "highest_NQR_line_MHz": 0.187}, "H3": {"Vzz_1e21_V_per_m2": 2.46, "asymmetry": 0.03, "isotope": "2H", "quadrupole_coupling_size_MHz": 0.17, "highest_NQR_line_MHz": 0.129}, "H4": {"Vzz_1e21_V_per_m2": 2.75, "asymmetry": 0.04, "isotope": "2H", "quadrupole_coupling_size_MHz": 0.19, "highest_NQR_line_MHz": 0.144}, "H5": {"Vzz_1e21_V_per_m2": 2.21, "asymmetry": 0.03, "isotope": "2H", "quadrupole_coupling_size_MHz": 0.153, "highest_NQR_line_MHz": 0.116}, "H6": {"Vzz_1e21_V_per_m2": 2.78, "asymmetry": 0.08, "isotope": "2H", "quadrupole_coupling_size_MHz": 0.192, "highest_NQR_line_MHz": 0.148}, "H7": {"Vzz_1e21_V_per_m2": 2.77, "asymmetry": 0.09, "isotope": "2H", "quadrupole_coupling_size_MHz": 0.191, "highest_NQR_line_MHz": 0.148}, "H8": {"Vzz_1e21_V_per_m2": 2.73, "asymmetry": 0.08, "isotope": "2H", "quadrupole_coupling_size_MHz": 0.189, "highest_NQR_line_MHz": 0.145}, "O1": {"Vzz_1e21_V_per_m2": -13.9, "asymmetry": 0.8, "isotope": "17O", "quadrupole_coupling_size_MHz": 8.58, "highest_NQR_line_MHz": 2.34}, "O2": {"Vzz_1e21_V_per_m2": -13.3, "asymmetry": 0.43, "isotope": "17O", "quadrupole_coupling_size_MHz": 8.26, "highest_NQR_line_MHz": 2.4}, "O3": {"Vzz_1e21_V_per_m2": -22.7, "asymmetry": 0.6, "isotope": "17O", "quadrupole_coupling_size_MHz": 14.1, "highest_NQR_line_MHz": 3.98}, "O4": {"Vzz_1e21_V_per_m2": -22.7, "asymmetry": 0.61, "isotope": "17O", "quadrupole_coupling_size_MHz": 14.1, "highest_NQR_line_MHz": 3.97}, "O5": {"Vzz_1e21_V_per_m2": 21.6, "asymmetry": 0.94, "isotope": "17O", "quadrupole_coupling_size_MHz": 13.4, "highest_NQR_line_MHz": 3.58}, "N1": {"Vzz_1e21_V_per_m2": 8.94, "asymmetry": 0.82, "Vzz_axis": "at 14° to its shortest bond (to N)", "isotope": "14N", "quadrupole_coupling_size_MHz": 4.42, "highest_NQR_line_MHz": 4.22}, "N2": {"Vzz_1e21_V_per_m2": -8.48, "asymmetry": 0.06, "Vzz_axis": "at 53° to its shortest bond (to C)", "isotope": "14N", "quadrupole_coupling_size_MHz": 4.19, "highest_NQR_line_MHz": 3.21}, "N3": {"Vzz_1e21_V_per_m2": -2.72, "asymmetry": 0.92, "Vzz_axis": "at 45° to the line to its nearest atom, an H", "isotope": "14N", "quadrupole_coupling_size_MHz": 1.34, "highest_NQR_line_MHz": 1.32}, "N4": {"Vzz_1e21_V_per_m2": -1.57, "asymmetry": 0.22, "Vzz_axis": "at 63° to its shortest bond (to O)", "isotope": "14N", "quadrupole_coupling_size_MHz": 0.778, "highest_NQR_line_MHz": 0.627}, "N5": {"Vzz_1e21_V_per_m2": -8.83, "asymmetry": 0.89, "Vzz_axis": "at 33° to its shortest bond (to C)", "isotope": "14N", "quadrupole_coupling_size_MHz": 4.36, "highest_NQR_line_MHz": 4.24}, "N6": {"Vzz_1e21_V_per_m2": 8.99, "asymmetry": 0.61, "Vzz_axis": "at 49° to its shortest bond (to C)", "isotope": "14N", "quadrupole_coupling_size_MHz": 4.44, "highest_NQR_line_MHz": 4.01}, "N7": {"Vzz_1e21_V_per_m2": -5.64, "asymmetry": 0.75, "Vzz_axis": "along b", "isotope": "14N", "quadrupole_coupling_size_MHz": 2.79, "highest_NQR_line_MHz": 2.61}, "N8": {"Vzz_1e21_V_per_m2": -1.23, "asymmetry": 0.68, "Vzz_axis": "along b", "isotope": "14N", "quadrupole_coupling_size_MHz": 0.61, "highest_NQR_line_MHz": 0.56}, "N9": {"Vzz_1e21_V_per_m2": -6.49, "asymmetry": 0.44, "Vzz_axis": "at 51° to its shortest bond (to C)", "isotope": "14N", "quadrupole_coupling_size_MHz": 3.21, "highest_NQR_line_MHz": 2.76}}}, "structure": {"cell": {"a": 8.928, "b": 6.212, "c": 11.542, "beta": 94.45}, "sites": [["C", "2e", 0.0186, 0.25, 0.4208], ["C", "2e", 0.1236, 0.25, 0.21], ["C", "2e", 0.1765, 0.25, 0.095], ["C", "2e", 0.2175, 0.25, 0.3136], ["C", "2e", 0.797, 0.25, 0.4652], ["C", "2e", 0.9679, 0.25, 0.2128], ["C", "4f", 0.4427, 0.0527, 0.8186], ["H", "2e", -0.0118, 0.25, 0.801], ["H", "2e", 0.0065, 0.25, 0.6664], ["H", "2e", 0.2531, 0.25, 0.7977], ["H", "2e", 0.3384, 0.25, 0.3085], ["H", "2e", 0.337, 0.25, 0.9309], ["H", "4f", 0.3806, 0.5853, 0.8469], ["H", "4f", 0.4551, 0.0426, 0.7257], ["H", "4f", 0.4473, 0.5613, 0.1341], ["O", "2e", 0.0613, 0.25, 0.7431], ["O", "2e", 0.3113, 0.25, 0.0765], ["O", "2e", 0.5437, 0.25, 0.4863], ["O", "2e", 0.6987, 0.25, 0.6414], ["O", "2e", 0.8369, 0.25, 0.9317], ["N", "2e", 0.0713, 0.25, 0.0015], ["N", "2e", 0.168, 0.25, 0.4185], ["N", "2e", 0.3581, 0.25, 0.8431], ["N", "2e", 0.6694, 0.25, 0.5361], ["N", "2e", 0.7755, 0.25, 0.3508], ["N", "2e", 0.8665, 0.25, 0.1223], ["N", "2e", 0.9188, 0.25, 0.3223], ["N", "2e", 0.9271, 0.25, 0.0196], ["N", "2e", 0.938, 0.25, 0.5134]], "relaxed_in": "r²SCAN+rVV10", "starting_structure": "a measured one from the Crystallography Open Database"}, "ground_state": {"method": "r²SCAN+rVV10", "program": "dft", "energy_above_hull_meV_per_atom": 374, "magnetic_order": "none"}, "notes_on_the_results": {"notes": ["By Löwdin's projections, N1's p orbital along the axis of Vzz holds 0.99 electrons, and the two across it 1.43 each on average; N5's p orbital along the axis of Vzz holds 1.52 electrons, and the two across it 1.10 each on average; N6's p orbital along the axis of Vzz holds 0.98 electrons, and the two across it 1.42 each on average. These counts move charge from anions to cations, so they compare only between sites with like neighbours, and to about 0.03 electron. In our tests such counts followed large changes of a gradient, but not always those of about 10%.", "Where the asymmetry is near 1, Vzz's sign and axis say little.", "The remaining notes are on the crystal's structure and ground state.", "Its volume ends 9% smaller than in the measured structure from which it began. The calculation leaves out thermal and zero-point expansion."]}, "run_times": {"this_property": ["r²SCAN+rVV10 single point with electric field gradients (66 atoms, 72 k-points): 53 s on 16 vCPUs (Intel Xeon).", "r²SCAN+rVV10 single point (66 atoms, 72 k-points): 59 s on 16 vCPUs (Intel Xeon).", "Together these used 30 vCPU-minutes."]}}